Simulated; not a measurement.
{"formula": "PdAuAl", "space_group": "Cmcm", "property": "electric field gradients and quadrupole couplings", "method": {"name": "r²SCAN", "program": "our DFT code", "known_error": "These runs use's own PAW data, which differ from the ground state's."}, "notes": ["The gradients are for atoms at rest. Vzz is the tensor's principal value of largest size. A coupling is the size of eQVzz/h, for the isotope's tabulated quadrupole moment Q (Stone, IAEA, INDC(NDS)-0833, 2021).", "Spin–orbit coupling is left out, which can move the gradients at and beside Au. In our tests it moved some heavy elements' by next to nothing, and Bi's in Bi₂Se₃ by over half."], "caution": "Some of these results are doubtful; see the notes after them.", "structure": {"cell": {"a": 4.338, "b": 9.723, "c": 4.356}, "sites": [["Pd", "4c", 0, 0.105, 0.25], ["Au", "4c", 0, 0.4038, 0.25], ["Al", "4c", 0, 0.7511, 0.25]], "relaxed_in": "r²SCAN", "starting_structure": "a calculated one from the Alexandria database"}, "values": {"sites": {"Pd": {"Vzz_1e21_V_per_m2": -2.0, "asymmetry": 0.13, "isotope": "105Pd", "quadrupole_coupling_size_MHz": 31.9, "highest_NQR_line_MHz": 9.54}, "Au": {"Vzz_1e21_V_per_m2": -5.08, "asymmetry": 0.22, "Vzz_axis": "along b (towards a neighbouring Pd)", "isotope": "197Au", "quadrupole_coupling_size_MHz": 67.2, "highest_NQR_line_MHz": 33.8}, "Al": {"Vzz_1e21_V_per_m2": 0.52, "asymmetry": 0.24, "isotope": "27Al", "quadrupole_coupling_size_MHz": 1.83, "highest_NQR_line_MHz": 0.544}}}, "ground_state": {"method": "r²SCAN", "program": "our DFT code", "energy_above_hull_meV_per_atom": 39, "magnetic_order": "none"}, "notes_on_the_results": {"notes": ["At Au, a coarser mesh of k-points changes the gradient by 6%.", "By Löwdin's projections in our DFT code, Au's d orbitals hold 9.63 electrons, and dxy + dx²−y² − (dxz + dyz)/2 − dz² is +0.01, with z along the axis of Vzz. These counts move charge from anions to cations, so they compare only between sites with like neighbours, and to about 0.03 electron. A positive imbalance makes Vzz more positive, but uneven p orbitals, which aren't counted, often outweigh it.", "The gradient at Pd is what is left of large parts that cancel. In our repeats of gradients over 0.3 × 10²¹ V/m² that passed our other checks, our DFT code's and VASP's sizes differed by over a quarter at 3 of 36 sites of Pd.", "The gradient at Au is less sure than the known error says. Those of linear gold(I) were 11 to 38% too small, and those of square-planar gold(III) up to 1.9 mm/s off, most of all where the measured one is near zero.", "At Pd and Al, a coarser mesh of k-points may change the gradient by up to a quarter, or by 0.04 × 10²¹ V/m² where it is small.", "The remaining notes are on the crystal's structure and ground state.", "The crystal lies 39 meV per atom above another structure of this formula, one built by analogy with a form of PdAuGa, in space group P-62m."]}, "run_times": {"this_property": ["Our DFT code, r²SCAN single point with electric field gradients (6 atoms, 4,500 k-points): 90 s on 4 vCPUs (Intel Xeon).", "Our DFT code, r²SCAN single point with electric field gradients on a coarser k-mesh as a check (6 atoms, 2,160 k-points): 23 s on 4 vCPUs (Intel Xeon).", "Our DFT code, r²SCAN single point (6 atoms, 900 k-points): 32 s on 4 vCPUs (Intel Xeon).", "Together these used 9.7 vCPU-minutes."]}}